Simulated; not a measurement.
{"material": "amorphous Ba₀.₈La₀.₂O₁.₁ on Si", "family": "amorphous insulators on silicon, germanium and other cubic channels", "design": {"channel": "Si", "host": "Ba", "guest": "La", "share": 0.2, "nitrogen": 0}, "what": "one periodic stack of amorphous Ba₀.₈La₀.₂O₁.₁ and Si(001), with two interfaces", "formula": "Ba40La10O71Si88", "method": "A stack is periodic, with two abrupt interfaces on Si(001), and has no native oxide, interlayer, hydrogen or fixed charge. The insulator has just enough extra anions to take the electrons of the faces' cut bonds. The insulator was melted and quenched between the faces by the learned potential PET-MAD, with every mass set to 25 u, under restraints that keep the channel whole, its back bonds free of anions, the anions apart and the film unpolarised. Then r²SCAN relaxed it for up to about eight steps at one k-point, with the channel's inner planes held, and lined up the two sides by the potentials at their atoms. The insulator's edges are medians over 6 cells of the glass alone, which PET-MAD quenched and r²SCAN relaxed. They are from PBE0 with 1/ε∞ of exact exchange, in one snapshot of PET-MAD's zero-point and 300 K vibrations. The channel's edges are HSE06's at r²SCAN's lattice, with the valence edge raised as spin–orbit coupling raises r²SCAN's. The code is our DFT code, but for the channel's lattice and spin–orbit shift and the glass's ε∞, which are VASP's.", "check_against_measurements": {"summary": "This method failed its check, against internal photoemission from one group on 12 channels and photoemission from seven groups on silicon. Between channels, a change in the insulator's conduction edge over the channel's valence edge was 0.68 eV off (root mean square), where 0.5 was allowed and predicting no change gives 0.70. A change of insulator was 0.69 eV off for electrons, against 0.64, and 0.87 for holes, against 0.92. Without silica, both were about twice as far off as predicting no change. Against internal photoemission, the conduction edges of insulators other than silica lay 0.5 eV too low on silicon, on average, and 0.5 eV too high on germanium. Barriers for holes were 0.7 eV too high on average, and Al₂O₃'s and HfO₂'s on silicon 0.9 to 2.3 eV too high. Nine of the alloy channels weren't compared, SiGe among them. The channel's gap, which the barrier for electrons subtracts, is unchecked, as are the density, the permittivity and the bonds.", "properties": {}}, "caveats": ["The potential feels no long-range field, and it sets where the ions near the interface end up, and so the interface's dipole. Melting eight pairs again in r²SCAN moved their mean barriers by up to 0.7 eV, and the standard errors leave that out.", "A stack has a gap if r²SCAN gives it over 0.3 eV at its one k-point. The others are averaged in, and the mean is unsound if they are the majority.", "By our own rule, a cell is partly crystallised if its cations' strongest Bragg peak is over half a perfect crystal's. Glassy ones have 0.15 to 0.4 of it, and some lie between.", "The hybrid's gaps of these glasses can miss those of real films by about 2 eV either way. Silica's is 9.9 eV against a measured 8.9 (Afanas'ev and Stesmans, 2000)."], "this_stack": {"electron_barrier_ev": 0.697, "hole_barrier_ev": 2.392, "r2scan_gap_at_one_k_point_ev": 0.062}, "mean_of_all_stacks": {"electron_barrier_ev": 1.065, "hole_barrier_ev": 2.023, "percent_with_a_gap": 60.0}, "partly_crystallised": false, "strongest_bragg_peak_of_the_cations": 0.405, "mean_atom_of_the_channel_faces": {"bonds_to_insulator_anions": 2.188, "bonds_to_insulator_cations": 0.0, "bonds_along_the_face": 0.0, "share_with_under_four_bonds": 0.0}, "largest_force_left_ev_angstrom": 0.084, "quench_ps": 13.8, "structure_from_learned_potential": {"lattice_angstrom": [[10.88, 0.0, 0.0], [0.0, 10.88, 0.0], [0.0, 0.0, 43.203]], "sites_fractional": [["Si", 0.9679, 0.9893, 0.3156], ["Si", 0.2763, 0.2716, 0.3149], ["Si", 0.0178, 0.524, 0.3147], ["Si", 0.2282, 0.7268, 0.3148], ["Si", 0.524, 0.0177, 0.3124], ["Si", 0.6764, 0.2429, 0.331], ["Si", 0.4738, 0.4867, 0.315], ["Si", 0.7701, 0.7736, 0.3148], ["Si", 0.1228, 0.3728, 0.2845], ["Si", 0.3794, 0.1288, 0.2832], ["Si", 0.1204, 0.8794, 0.2856], ["Si", 0.3711, 0.6257, 0.2824], ["Si", 0.6273, 0.373, 0.2871], ["Si", 0.8713, 0.1281, 0.2823], ["Si", 0.6251, 0.8711, 0.2821], ["Si", 0.876, 0.6291, 0.2835], ["Si", 0.9994, 0.249, 0.2521], ["Si", 0.2493, 0.0004, 0.2531], ["Si", 0.0019, 0.7536, 0.252], ["Si", 0.2475, 0.4974, 0.2518], ["Si", 0.5046, 0.2537, 0.2522], ["Si", 0.7509, 0.0012, 0.2515], ["Si", 0.4984, 0.7482, 0.2515], ["Si", 0.7498, 0.4985, 0.2535], ["Si", 0.125, 0.125, 0.2203], ["Si", 0.375, 0.375, 0.2203], ["Si", 0.125, 0.625, 0.2203], ["Si", 0.375, 0.875, 0.2203], ["Si", 0.625, 0.125, 0.2203], ["Si", 0.875, 0.375, 0.2203], ["Si", 0.625, 0.625, 0.2203], ["Si", 0.875, 0.875, 0.2203], ["Si", 0.0, 0.0, 0.1889], ["Si", 0.25, 0.25, 0.1889], ["Si", 0.0, 0.5, 0.1889], ["Si", 0.25, 0.75, 0.1889], ["Si", 0.5, 0.0, 0.1889], ["Si", 0.75, 0.25, 0.1889], ["Si", 0.5, 0.5, 0.1889], ["Si", 0.75, 0.75, 0.1889], ["Si", 0.125, 0.375, 0.1574], ["Si", 0.375, 0.125, 0.1574], ["Si", 0.125, 0.875, 0.1574], ["Si", 0.375, 0.625, 0.1574], ["Si", 0.625, 0.375, 0.1574], ["Si", 0.875, 0.125, 0.1574], ["Si", 0.625, 0.875, 0.1574], ["Si", 0.875, 0.625, 0.1574], ["Si", 0.0, 0.25, 0.1259], ["Si", 0.25, 0.0, 0.1259], ["Si", 0.0, 0.75, 0.1259], ["Si", 0.25, 0.5, 0.1259], ["Si", 0.5, 0.25, 0.1259], ["Si", 0.75, 0.0, 0.1259], ["Si", 0.5, 0.75, 0.1259], ["Si", 0.75, 0.5, 0.1259], ["Si", 0.125, 0.125, 0.0944], ["Si", 0.375, 0.375, 0.0944], ["Si", 0.125, 0.625, 0.0944], ["Si", 0.375, 0.875, 0.0944], ["Si", 0.625, 0.125, 0.0944], ["Si", 0.875, 0.375, 0.0944], ["Si", 0.625, 0.625, 0.0944], ["Si", 0.875, 0.875, 0.0944], ["Si", 0.998, 0.0036, 0.0626], ["Si", 0.2481, 0.2518, 0.0629], ["Si", 0.9962, 0.5019, 0.0632], ["Si", 0.2515, 0.7499, 0.0626], ["Si", 0.502, 0.9998, 0.0631], ["Si", 0.7462, 0.2556, 0.0626], ["Si", 0.4979, 0.5018, 0.0618], ["Si", 0.7494, 0.7522, 0.0625], ["Si", 0.1218, 0.3774, 0.032], ["Si", 0.3764, 0.1278, 0.0327], ["Si", 0.1266, 0.8799, 0.032], ["Si", 0.3792, 0.6302, 0.0293], ["Si", 0.6256, 0.3837, 0.0293], ["Si", 0.8752, 0.1338, 0.0315], ["Si", 0.6263, 0.8763, 0.0303], ["Si", 0.8685, 0.6237, 0.031], ["Si", 0.9711, 0.2856, 0.0002], ["Si", 0.2793, 0.9786, 0.0023], ["Si", 0.0164, 0.7341, 0.0034], ["Si", 0.2259, 0.5224, 0.0016], ["Si", 0.5155, 0.236, 0.0008], ["Si", 0.7317, 0.0271, 0.0011], ["Si", 0.5041, 0.757, 0.9961], ["Si", 0.737, 0.5173, 0.9952], ["O", 0.4366, 0.5191, 0.7147], ["La", 0.8015, 0.2499, 0.6436], ["O", 0.6044, 0.9704, 0.8985], ["O", 0.4806, 0.2895, 0.827], ["O", 0.0114, 0.2361, 0.9658], ["O", 0.8483, 0.3417, 0.693], ["Ba", 0.4637, 0.0456, 0.6521], ["O", 0.7802, 0.9941, 0.9664], ["O", 0.9727, 0.5676, 0.7634], ["O", 0.5085, 0.7658, 0.9571], ["Ba", 0.2339, 0.7794, 0.8038], ["O", 0.4087, 0.7814, 0.7636], ["Ba", 0.7188, 0.2947, 0.8123], ["O", 0.7194, 0.4745, 0.6338], ["O", 0.0979, 0.2137, 0.8283], ["Ba", 0.7619, 0.2494, 0.9434], ["Ba", 0.9491, 0.036, 0.7934], ["O", 0.6481, 0.0994, 0.3216], ["Ba", 0.9806, 0.7777, 0.7356], ["Ba", 0.0388, 0.2273, 0.7174], ["Ba", 0.6669, 0.1358, 0.7293], ["O", 0.6975, 0.2479, 0.5912], ["O", 0.4102, 0.9898, 0.8343], ["O", 0.0178, 0.0411, 0.3482], ["O", 0.9003, 0.6749, 0.8994], ["O", 0.9596, 0.4756, 0.3468], ["O", 0.8038, 0.2517, 0.35], ["O", 0.948, 0.094, 0.642], ["O", 0.998, 0.8257, 0.8318], ["Ba", 0.1586, 0.2549, 0.6342], ["La", 0.3117, 0.6118, 0.6809], ["O", 0.199, 0.5462, 0.8223], ["O", 0.3664, 0.3868, 0.3238], ["O", 0.4892, 0.5429, 0.8933], ["La", 0.8057, 0.4614, 0.742], ["La", 0.0707, 0.406, 0.794], ["Ba", 0.7473, 0.7632, 0.9474], ["Ba", 0.5877, 0.8962, 0.8012], ["Ba", 0.4808, 0.5173, 0.9511], ["O", 0.3793, 0.1811, 0.6084], ["O", 0.2408, 0.0368, 0.9688], ["O", 0.9051, 0.4565, 0.8344], ["Ba", 0.5373, 0.0875, 0.5681], ["O", 0.2289, 0.083, 0.6843], ["Ba", 0.3318, 0.4184, 0.863], ["O", 0.4705, 0.5498, 0.6492], ["O", 0.4443, 0.0762, 0.7407], ["La", 0.5303, 0.1249, 0.8647], ["Ba", 0.8388, 0.9475, 0.6032], ["Ba", 0.4659, 0.5144, 0.7724], ["O", 0.7838, 0.9252, 0.7554], ["Ba", 0.1916, 0.0104, 0.8671], ["Ba", 0.5014, 0.3755, 0.6114], ["Ba", 0.0968, 0.9137, 0.6539], ["La", 0.0707, 0.6478, 0.8652], ["O", 0.1383, 0.931, 0.7614], ["Ba", 0.4751, 0.0113, 0.9461], ["O", 0.5398, 0.0835, 0.5066], ["Ba", 0.7387, 0.4931, 0.3632], ["O", 0.8977, 0.2749, 0.7665], ["O", 0.5377, 0.8509, 0.4052], ["Ba", 0.675, 0.0328, 0.3849], ["Ba", 0.719, 0.5303, 0.8799], ["O", 0.001, 0.0914, 0.8974], ["Ba", 0.6614, 0.2139, 0.4806], ["Ba", 0.0169, 0.9978, 0.9519], ["Ba", 0.3522, 0.2822, 0.7118], ["Ba", 0.9413, 0.5545, 0.6601], ["Ba", 0.0204, 0.2628, 0.3646], ["O", 0.6182, 0.9366, 0.6126], ["O", 0.6272, 0.6357, 0.9941], ["O", 0.3596, 0.1517, 0.8965], ["La", 0.6125, 0.4507, 0.6853], ["O", 0.7138, 0.7238, 0.3472], ["O", 0.5781, 0.2812, 0.3573], ["O", 0.3872, 0.8781, 0.9959], ["O", 0.7213, 0.074, 0.829], ["La", 0.3101, 0.9166, 0.7248], ["O", 0.5168, 0.5446, 0.348], ["Ba", 0.6351, 0.7278, 0.6433], ["O", 0.966, 0.773, 0.9696], ["O", 0.7409, 0.5075, 0.9556], ["La", 0.4999, 0.76, 0.3615], ["O", 0.6147, 0.3495, 0.744], ["O", 0.1201, 0.6282, 0.9944], ["O", 0.6586, 0.753, 0.8451], ["O", 0.2027, 0.3075, 0.7569], ["O", 0.622, 0.1293, 0.9915], ["O", 0.2898, 0.7686, 0.3471], ["O", 0.4756, 0.973, 0.3462], ["O", 0.1049, 0.4311, 0.895], ["Ba", 0.8195, 0.4403, 0.5817], ["La", 0.9775, 0.2847, 0.8712], ["Ba", 0.4411, 0.9829, 0.4493], ["Ba", 0.0028, 0.5313, 0.9446], ["O", 0.751, 0.6098, 0.6988], ["O", 0.5892, 0.2411, 0.6691], ["O", 0.1964, 0.423, 0.6745], ["O", 0.8659, 0.8831, 0.3249], ["O", 0.1247, 0.6234, 0.3237], ["Ba", 0.8328, 0.6691, 0.8095], ["Ba", 0.6161, 0.7676, 0.7291], ["Ba", 0.8153, 0.9241, 0.8713], ["O", 0.7663, 0.3001, 0.8869], ["O", 0.9613, 0.3715, 0.619], ["O", 0.5913, 0.1479, 0.4302], ["O", 0.1537, 0.7665, 0.6957], ["O", 0.8944, 0.7746, 0.6349], ["O", 0.6768, 0.602, 0.7698], ["Ba", 0.3274, 0.1562, 0.7926], ["O", 0.3064, 0.0925, 0.4146], ["O", 0.2532, 0.4714, 0.967], ["Ba", 0.4659, 0.7734, 0.8807], ["O", 0.4491, 0.8198, 0.6847], ["Ba", 0.4094, 0.2734, 0.3953], ["Ba", 0.2374, 0.9871, 0.3671], ["Ba", 0.2377, 0.2581, 0.9415], ["O", 0.8678, 0.3894, 0.9917], ["O", 0.2406, 0.2175, 0.3487], ["O", 0.2302, 0.7729, 0.8721], ["O", 0.4707, 0.2726, 0.9661]]}, "structure_after_r2scan": {"lattice_angstrom": [[10.88, 0.0, 0.0], [0.0, 10.88, 0.0], [0.0, 0.0, 43.203]], "sites_fractional": [["Si", 0.9705, 0.9845, 0.3167], ["Si", 0.2746, 0.2733, 0.3149], ["Si", 0.0203, 0.524, 0.3159], ["Si", 0.2295, 0.7278, 0.3149], ["Si", 0.5261, 0.0172, 0.3117], ["Si", 0.674, 0.2437, 0.3301], ["Si", 0.4727, 0.4881, 0.316], ["Si", 0.7686, 0.7733, 0.315], ["Si", 0.1234, 0.375, 0.2849], ["Si", 0.3783, 0.1293, 0.2836], ["Si", 0.1212, 0.879, 0.2851], ["Si", 0.3715, 0.626, 0.2825], ["Si", 0.6237, 0.375, 0.2867], ["Si", 0.8804, 0.1181, 0.2809], ["Si", 0.6256, 0.8695, 0.2818], ["Si", 0.8759, 0.6273, 0.2845], ["Si", 0.0011, 0.2515, 0.2522], ["Si", 0.2499, 0.001, 0.253], ["Si", 0.0003, 0.7518, 0.2523], ["Si", 0.2476, 0.4976, 0.2518], ["Si", 0.5028, 0.2533, 0.2522], ["Si", 0.749, 0.9992, 0.2511], ["Si", 0.4982, 0.7477, 0.2513], ["Si", 0.75, 0.4989, 0.2536], ["Si", 0.125, 0.125, 0.2203], ["Si", 0.375, 0.375, 0.2203], ["Si", 0.125, 0.625, 0.2203], ["Si", 0.375, 0.875, 0.2203], ["Si", 0.625, 0.125, 0.2203], ["Si", 0.875, 0.375, 0.2203], ["Si", 0.625, 0.625, 0.2203], ["Si", 0.875, 0.875, 0.2203], ["Si", 0.0, 0.0, 0.1889], ["Si", 0.25, 0.25, 0.1889], ["Si", 0.0, 0.5, 0.1889], ["Si", 0.25, 0.75, 0.1889], ["Si", 0.5, 0.0, 0.1889], ["Si", 0.75, 0.25, 0.1889], ["Si", 0.5, 0.5, 0.1889], ["Si", 0.75, 0.75, 0.1889], ["Si", 0.125, 0.375, 0.1574], ["Si", 0.375, 0.125, 0.1574], ["Si", 0.125, 0.875, 0.1574], ["Si", 0.375, 0.625, 0.1574], ["Si", 0.625, 0.375, 0.1574], ["Si", 0.875, 0.125, 0.1574], ["Si", 0.625, 0.875, 0.1574], ["Si", 0.875, 0.625, 0.1574], ["Si", 0.0, 0.25, 0.1259], ["Si", 0.25, 0.0, 0.1259], ["Si", 0.0, 0.75, 0.1259], ["Si", 0.25, 0.5, 0.1259], ["Si", 0.5, 0.25, 0.1259], ["Si", 0.75, 0.0, 0.1259], ["Si", 0.5, 0.75, 0.1259], ["Si", 0.75, 0.5, 0.1259], ["Si", 0.125, 0.125, 0.0944], ["Si", 0.375, 0.375, 0.0944], ["Si", 0.125, 0.625, 0.0944], ["Si", 0.375, 0.875, 0.0944], ["Si", 0.625, 0.125, 0.0944], ["Si", 0.875, 0.375, 0.0944], ["Si", 0.625, 0.625, 0.0944], ["Si", 0.875, 0.875, 0.0944], ["Si", 0.9997, 0.0013, 0.0625], ["Si", 0.2493, 0.2501, 0.0632], ["Si", 0.9976, 0.4998, 0.0633], ["Si", 0.2514, 0.7488, 0.0624], ["Si", 0.5015, 0.9993, 0.0632], ["Si", 0.7486, 0.2529, 0.0626], ["Si", 0.4986, 0.5001, 0.0619], ["Si", 0.751, 0.7499, 0.0628], ["Si", 0.1235, 0.3741, 0.0325], ["Si", 0.3732, 0.1244, 0.0326], ["Si", 0.1251, 0.876, 0.0313], ["Si", 0.3779, 0.627, 0.0295], ["Si", 0.6263, 0.3791, 0.0298], ["Si", 0.8759, 0.1295, 0.0314], ["Si", 0.6248, 0.872, 0.0313], ["Si", 0.8701, 0.6209, 0.0313], ["Si", 0.9761, 0.2801, 0.0005], ["Si", 0.2796, 0.9733, 0.0016], ["Si", 0.0163, 0.7284, 0.0025], ["Si", 0.2256, 0.5179, 0.0016], ["Si", 0.5148, 0.2305, 0.0015], ["Si", 0.7303, 0.0198, 0.0021], ["Si", 0.5039, 0.753, 0.9969], ["Si", 0.7345, 0.5181, 0.9964], ["O", 0.4475, 0.4753, 0.7125], ["La", 0.8044, 0.2109, 0.6411], ["O", 0.6137, 0.9346, 0.8983], ["O", 0.4897, 0.2562, 0.8273], ["O", 0.0186, 0.2302, 0.9662], ["O", 0.8424, 0.308, 0.6904], ["Ba", 0.4658, 0.0129, 0.6502], ["O", 0.7754, 0.985, 0.9672], ["O", 0.9787, 0.527, 0.7613], ["O", 0.5093, 0.7578, 0.9581], ["Ba", 0.245, 0.7514, 0.8039], ["O", 0.4145, 0.7398, 0.7605], ["Ba", 0.7234, 0.2637, 0.8079], ["O", 0.7147, 0.4454, 0.6297], ["O", 0.109, 0.1804, 0.8266], ["Ba", 0.7549, 0.2532, 0.9481], ["Ba", 0.9647, 0.0094, 0.7906], ["O", 0.6511, 0.1003, 0.3192], ["Ba", 0.9908, 0.7429, 0.7357], ["Ba", 0.0566, 0.2216, 0.7133], ["Ba", 0.6877, 0.1033, 0.7271], ["O", 0.699, 0.2125, 0.5894], ["O", 0.4233, 0.9547, 0.8332], ["O", 0.0193, 0.0395, 0.3488], ["O", 0.9058, 0.6541, 0.8976], ["O", 0.967, 0.4757, 0.3485], ["O", 0.8065, 0.2576, 0.3463], ["O", 0.9482, 0.0544, 0.64], ["O", 0.0075, 0.7897, 0.8293], ["Ba", 0.1622, 0.2166, 0.633], ["La", 0.3073, 0.5629, 0.6814], ["O", 0.2012, 0.516, 0.8226], ["O", 0.3674, 0.3861, 0.3244], ["O", 0.4979, 0.5175, 0.893], ["La", 0.808, 0.4264, 0.74], ["La", 0.0791, 0.3688, 0.7929], ["Ba", 0.7455, 0.7573, 0.9457], ["Ba", 0.6034, 0.8659, 0.7982], ["Ba", 0.4801, 0.5129, 0.9512], ["O", 0.3801, 0.1515, 0.6066], ["O", 0.2419, 0.0277, 0.9677], ["O", 0.9035, 0.4131, 0.8321], ["Ba", 0.5377, 0.0555, 0.5653], ["O", 0.2369, 0.0542, 0.6809], ["Ba", 0.3426, 0.3858, 0.8627], ["O", 0.4555, 0.5081, 0.6455], ["O", 0.4573, 0.034, 0.7387], ["La", 0.5418, 0.0887, 0.8629], ["Ba", 0.8389, 0.9083, 0.6007], ["Ba", 0.4718, 0.482, 0.7703], ["O", 0.7964, 0.894, 0.752], ["Ba", 0.2029, 0.9884, 0.867], ["Ba", 0.5003, 0.3456, 0.6053], ["Ba", 0.0976, 0.8785, 0.6537], ["La", 0.0834, 0.6214, 0.8647], ["O", 0.1512, 0.8935, 0.7603], ["Ba", 0.4833, 0.9985, 0.9452], ["O", 0.5341, 0.0852, 0.5057], ["Ba", 0.7428, 0.4951, 0.3631], ["O", 0.9132, 0.242, 0.7638], ["O", 0.5255, 0.8636, 0.4065], ["Ba", 0.661, 0.0461, 0.3867], ["Ba", 0.7278, 0.5064, 0.8788], ["O", 0.0102, 0.0611, 0.8952], ["Ba", 0.6498, 0.2274, 0.4808], ["Ba", 0.0138, 0.9926, 0.9518], ["Ba", 0.371, 0.2346, 0.711], ["Ba", 0.9351, 0.5238, 0.6571], ["Ba", 0.0176, 0.2598, 0.3672], ["O", 0.6163, 0.8994, 0.6101], ["O", 0.6263, 0.6333, 0.9958], ["O", 0.3718, 0.129, 0.8956], ["La", 0.6159, 0.4162, 0.6797], ["O", 0.709, 0.7254, 0.3472], ["O", 0.5782, 0.2689, 0.3581], ["O", 0.389, 0.8743, 0.996], ["O", 0.7293, 0.0427, 0.8274], ["La", 0.3207, 0.8742, 0.7235], ["O", 0.5163, 0.5441, 0.3491], ["Ba", 0.6162, 0.6927, 0.6394], ["O", 0.9635, 0.7664, 0.9688], ["O", 0.7404, 0.5057, 0.9573], ["La", 0.4988, 0.762, 0.3639], ["O", 0.6276, 0.3058, 0.7495], ["O", 0.1205, 0.6232, 0.9932], ["O", 0.6705, 0.7244, 0.8421], ["O", 0.2219, 0.2779, 0.7568], ["O", 0.6187, 0.1207, 0.9931], ["O", 0.2922, 0.7721, 0.3468], ["O", 0.4813, 0.9714, 0.3457], ["O", 0.1123, 0.4065, 0.895], ["Ba", 0.8237, 0.4001, 0.5782], ["La", 0.9835, 0.2591, 0.8714], ["Ba", 0.4283, 0.9965, 0.4516], ["Ba", 0.0021, 0.5156, 0.9438], ["O", 0.7517, 0.5728, 0.696], ["O", 0.5935, 0.2018, 0.6692], ["O", 0.1869, 0.3806, 0.6767], ["O", 0.8672, 0.8802, 0.3252], ["O", 0.1263, 0.6256, 0.3243], ["Ba", 0.8443, 0.6298, 0.8079], ["Ba", 0.6267, 0.7335, 0.7263], ["Ba", 0.8311, 0.8897, 0.869], ["O", 0.7918, 0.2904, 0.8932], ["O", 0.9608, 0.3334, 0.6176], ["O", 0.5738, 0.1636, 0.4308], ["O", 0.1606, 0.7284, 0.6948], ["O", 0.907, 0.7436, 0.6328], ["O", 0.6852, 0.5718, 0.7674], ["Ba", 0.3408, 0.125, 0.7916], ["O", 0.2974, 0.1066, 0.4139], ["O", 0.2554, 0.4627, 0.9675], ["Ba", 0.4767, 0.7482, 0.878], ["O", 0.4564, 0.7819, 0.6817], ["Ba", 0.4038, 0.2868, 0.3958], ["Ba", 0.2427, 0.9926, 0.3672], ["Ba", 0.2444, 0.2477, 0.9415], ["O", 0.8757, 0.3861, 0.9919], ["O", 0.2347, 0.2208, 0.3484], ["O", 0.2395, 0.7488, 0.871], ["O", 0.4756, 0.2686, 0.9663]]}, "definitions": "The barrier for holes is the channel's valence edge less the insulator's, and that for electrons is the insulator's conduction edge less the channel's. By our own rule, the glass's valence edge passes over one filled level for every 20 anions, which in oxides usually puts it 0.2 to 0.7 eV under the highest, and with nitrogen can put it further. Its conduction edge passes over up to as many empty levels that are spread over fewer than ten atoms.", "run_times": ["r²SCAN and HSE06 on the channel's crystal in our DFT code (8 atoms): 26 s on 16 vCPUs (Intel Xeon).", "melt, quench and vibrations of the glass with PET-MAD, 6 runs (84 atoms): 1,101 to 1,841 s each on 4 vCPUs (AMD EPYC).", "r²SCAN relaxation of the glass in our DFT code, 6 runs (84 atoms): 346 to 811 s each on 16 vCPUs (AMD EPYC, Intel Xeon).", "levels of the glass in our DFT code, once with HSE06 and twice with dielectric-dependent PBE0, 6 runs (84 atoms): 245 to 793 s each on 16 vCPUs (AMD EPYC, Intel Xeon).", "melt and quench of the insulator on the channel with PET-MAD, 10 runs (209 atoms): 511 to 1,173 s each on 16 vCPUs (AMD EPYC, Intel Xeon).", "r²SCAN relaxation of the stack in our DFT code, 10 runs (209 atoms): 166 to 552 s each on 16 vCPUs (AMD EPYC, Intel Xeon)."]}